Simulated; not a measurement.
{"formula": "C4H9Br3FMnN", "space_group": "P2_1", "property": "orbital make-up of the electronic states", "method": {"name": "r²SCAN+rVV10, with Löwdin's projections of the states", "program": "our DFT code", "known_error": "In our tests on 61 crystals, our DFT code and VASP agreed within 0.05 eV on a centre and 1 point on a share nine times in ten, but another choice of orbitals often changes a share by 10 to 60% of itself, and typically moves a centre by 0.1 eV, or by 0.3 for an early metal's d and 0.7 for a metal's p."}, "notes": ["Our DFT code projects the states on free atoms' orbitals, made orthogonal by Löwdin's method, and our own script averages over energy, so counts and shares are approximate.", "A shell's centre is the mean energy of the middle 80% of its filled states, over all its element's atoms, and its marks are the means around their 10% and 90% points. Its count includes its share of the bonds, so a formally empty shell has one too.", "Energies are from the valence-band top, and states are counted down to −12 eV. A shell may have gaps between its marks, so its centre is a mean and needn't be a level. Weight in a distant band can pull a mark far out, and the centre too.", "The shares of the highest filled and the lowest empty state are means over any states that are degenerate with them. Those within 0.3 eV can differ, since a flatter band nearby can outweigh that state.", "The rest of the states lies in shells that aren't named, such as most elements' outer s, or in no orbital, as between the atoms. Most metals' empty p shells aren't projected on, so their neighbours' counts and shares take in part of that weight.", "These states are calculated without spin–orbit coupling, which would split Br 4p.", "The remaining notes are on the crystal's structure and ground state.", "Without a U, the gap in r²SCAN+rVV10 of a compound with moments on an open d shell can be several times too narrow.", "r²SCAN+rVV10 can choose the wrong magnetic order, or give one to a crystal that really has none."], "caution": "Some of these results are doubtful; see the notes after them.", "structure": {"cell": {"a": 7.779, "b": 6.657, "c": 9.37, "beta": 111.02}, "sites": [["N", "2a", 0.1187, -0.0042, 0.2276], ["H", "2a", 0.0028, 0.4204, 0.8261], ["H", "2a", 0.0558, 0.7314, 0.7584], ["H", "2a", 0.1029, 0.2982, 0.1517], ["H", "2a", 0.1456, 0.7772, 0.4019], ["H", "2a", 0.1848, 0.3992, 0.4527], ["H", "2a", 0.1963, 0.9784, 0.16], ["H", "2a", 0.3317, 0.0665, 0.6043], ["H", "2a", 0.3573, 0.869, 0.3922], ["H", "2a", 0.3607, 0.2881, 0.3983], ["Mn", "2a", 0.5007, 0.864, 0.9979], ["C", "2a", 0.0851, 0.2166, 0.2457], ["C", "2a", 0.2188, 0.909, 0.3852], ["C", "2a", 0.2212, 0.0788, 0.493], ["C", "2a", 0.2234, 0.2671, 0.4029], ["Br", "2a", 0.2094, 0.1221, 0.8889], ["Br", "2a", 0.3172, 0.6161, 0.1155], ["Br", "2a", 0.4025, 0.6125, 0.7565], ["F", "2a", 0.0533, 0.0737, 0.5176]], "relaxed_in": "r²SCAN+rVV10", "starting_structure": "a calculated one from the Open Quantum Materials Database"}, "values": {"filled_shells": {"N 2p": {"electrons_per_atom": 3.6, "centre_eV": -8.15, "lower_mark_eV": -10.8, "upper_mark_eV": -5.0}, "H 1s": {"electrons_per_atom": 0.6, "centre_eV": -6.43, "lower_mark_eV": -10.7, "upper_mark_eV": -3.5}, "Mn 3d": {"electrons_per_atom": 5.3, "centre_eV": -2.24, "lower_mark_eV": -3.4, "upper_mark_eV": -0.4}, "C 2p": {"electrons_per_atom": 2.8, "centre_eV": -5.8, "lower_mark_eV": -9.7, "upper_mark_eV": -3.2}, "Br 4p": {"electrons_per_atom": 5.6, "centre_eV": -2.08, "lower_mark_eV": -3.7, "upper_mark_eV": -0.8}, "F 2p": {"electrons_per_atom": 5.4, "centre_eV": -5.21, "lower_mark_eV": -8.7, "upper_mark_eV": -3.0}}, "shares_within_0.3_eV_of_the_valence_band_top_percent": {"Br 4p": 60, "Mn 3d": 38, "the rest": 1}, "shares_within_0.3_eV_of_the_conduction_band_bottom_percent": {"Mn 3d": 91, "Br 4p": 3, "the rest": 5}, "shares_of_the_highest_filled_state_percent": {"Br 4p": 62, "Mn 3d": 37, "the rest": 1}, "shares_of_the_lowest_empty_state_percent": {"Mn 3d": 88, "Br 4p": 4, "the rest": 7}}, "ground_state": {"method": "r²SCAN+rVV10", "program": "our DFT code", "energy_above_hull_meV_per_atom": 99, "magnetic_order": "antiferromagnetic"}, "notes_on_the_results": {"notes": ["What a shell has below the lowest energy that is counted, as in the 2s bands of N, O and F, is left out, so its count can be short. That limit may run through a band here, so the marks and centres of N 2p and H 1s may depend on it."]}, "run_times": {"this_property": ["Our DFT code, r²SCAN+rVV10 single point with density of states (38 atoms, 48 k-points, 504-point k-mesh for the density of states, spin-polarised): 8.9 min on 16 vCPUs (Intel Xeon)."]}}